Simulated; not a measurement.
{"series": "Guests making the same hops into vacancies of amorphous Ta₅₀Si₂₀N₃₀, in which only the guest changes", "guest": "Re", "host": "amorphous Ta₅₀Si₂₀N₃₀", "what": "One Re atom on a site of Ta, hopping into a vacancy of that site's element beside it. A real glass needn't diffuse by vacancies, which can close up, above all when it's warm.", "method": "Plane-wave PAW DFT in our DFT code, in neutral cells at the host's own lattice, with a Gaussian smearing of 0.1 eV and no vibrational terms. r²SCAN relaxed the atoms to about 0.025 eV/Å, and ran climbing-image elastic bands to 0.06, at the one k-point (¼, ¼, ¼) and without the program's default test that a top has only one unstable direction. Its energies are single points with a search for lower electronic states, on a shifted 2×2×2 mesh, with a smooth cutoff centred on 510 eV, and are extrapolated to no smearing. PBEsol and RPBE have the same structures, scaled to the host's volume in that functional, with no relaxation or search of their own, so a very low barrier can come out negative. They start from r²SCAN's state, or for a foreign guest from V to Ni afresh, with a moment on it.", "search": "The learned potential PET-MAD-S 1.6 tried 24 random vacancies, each with up to three of its nearest like atoms. 23 stayed open at both ends of a hop with a barrier, and each took its easiest such hop. r²SCAN ran 12 of them for the host's own atom, and these are among those that it confirmed. So they aren't a fair sample of all its sites, and probably favour that atom over a guest. A guest starts from that atom's band. The potential also relaxed three bowed paths for it, and r²SCAN ran the lowest that went another way, if that was about as low. Other neighbours' hops, and the vacancy's way back round the guest, weren't tried.", "definitions": "The substitution energy is that of exchanging a host atom for the guest, with both elements as reservoirs. It and the binding count from any lower state to which the host relaxed once its atom was put back (host_settled_by_eV). A vacancy's formation energy is against its own element too. The binding is positive where the guest makes the vacancy cheaper to form. The barrier is the path's top over its start. The activation over the host's own atom is the guest's barrier, less that atom's on the same hop and less the binding. An element's reference is its crystal, relaxed in each functional: hexagonal close-packed Re; body-centred cubic Ta. A rate is (kT/h) exp(−barrier/kT), with that prefactor assumed, for a guest that is already at the start. It ignores the hop back, and so is no rate of diffusion. Neighbours lie within 0.45 Å of the sum of the two covalent radii. Charges and volumes are Bader's, and are null where the program warned of unstable basins at or beside the guest, and for Be, whose charges proved erratic. Moments are Hirshfeld's, and in a host that is otherwise no magnet a small one on the cell alone may be an artefact. atoms_near lists those within 3.6 Å of the guest, by their x, y and z from it in Å. band is at the one k-point, and gives each image's distance of the guest from its start in Å, and its energy in eV. Of the other bands, an unfinished one was usually stopped as too high, so its top is no saddle, and one to no well ends under 0.05 eV below its top. band's_warnings are the program's own codes. estimated_change_at_a_relaxed_volume_eV comes from the pressures and the bulk modulus, and isn't included in any value.", "lab_check": "This sort of host hasn't been checked. In metallic glasses, changes between guests in the main method's mean activation over the host's own atom missed those in measured activation energies of diffusion by 105% of their size.", "known_errors": "Sites differ, and one guest's barriers in one host scatter by a median 60% of their mean. A missed path leaves a barrier too high. Twice as many bowed paths from another seed moved 48 barriers by a mean of 0.000 eV (0.0% of their mean size). Going from the one k-point to the mesh moved 1309 barriers of voids and vacancies by a mean of 0.05 eV (5% of their mean size), and a 3×3×3 mesh then moved 16 voids' barriers by a mean of 0.02 eV (1% of their mean size). VASP's r²SCAN, on the same structures, differed from 23 barriers by a mean of 0.005 eV (0.5% of their mean size). The test of a top's order left 13 voids' barriers unchanged, 12 of them in metallic glasses. Three more, in trial cells of nitrides, gave no comparison, as the repeat found a lower start. No larger cell was tried.", "the_host": {"cells": "3 periodic cells with no surface, chosen from four or five for a low energy and no strong Bragg peak, though so small a cell can be partly ordered or demixed. Learned potentials quenched them from the melt (NEP89, under 1 GPa, at about 9, 30 and 100 K/ps), with springs to keep hot anions from pairing. The learned PET-MAD-S 1.6 annealed each briefly and kept whichever of 750 or more local disturbances, swaps of unlike atoms among them, lowered it, and r²SCAN relaxed it to about zero stress. Such a glass can still settle further, and a deposited film can be more porous, less pure or crystalline.", "atoms_in_a_cell": {"N": 33, "Si": 22, "Ta": 55}, "in_r²SCAN_without_spin": {"density_g_cm3": 12.28, "one_cell's_rough_bulk_modulus_GPa": 220, "states_at_the_Fermi_level_per_eV_and_atom": 0.37, "mean_Bader_charges_e": {"N": -1.72, "Si": -0.85, "Ta": 1.37}}}, "over_the_hops": {"on_Ta_sites": {"substitution_energy_eV": {"count": 4, "mean": {"r²SCAN": 1.31, "PBEsol": 1.35, "RPBE": 1.23}, "r²SCAN's_range": [0.95, 1.55], "r²SCAN's_standard_error": 0.14, "methods'_agreement_beyond_0.05_eV": {"on_each_member's_sign": {"agree": 4, "disagree": 0}, "on_each_pair's_order": {"agree": 6, "disagree": 0}}}, "binding_to_the_vacancy_eV": {"count": 2, "mean": {"r²SCAN": -0.12, "PBEsol": -0.19, "RPBE": -0.11}, "r²SCAN's_range": [-0.19, -0.04], "r²SCAN's_standard_error": 0.07, "methods'_agreement_beyond_0.05_eV": {"on_each_member's_sign": {"agree": 1, "disagree": 0, "too_close_to_tell": 1}, "on_each_pair's_order": {"agree": 1, "disagree": 0}}}, "barrier_eV": {"count": 3, "mean": {"r²SCAN": 1.93, "PBEsol": 1.95, "RPBE": 1.79}, "r²SCAN's_range": [0.94, 3.05], "r²SCAN's_standard_error": 0.61, "methods'_agreement_beyond_0.05_eV": {"on_each_member's_sign": {"agree": 3, "disagree": 0}, "on_each_pair's_order": {"agree": 3, "disagree": 0}}}, "activation_over_the_host's_own_atom_eV": {"count": 2, "mean": {"r²SCAN": -0.29, "PBEsol": -0.19, "RPBE": -0.25}, "r²SCAN's_range": [-0.31, -0.27], "r²SCAN's_standard_error": 0.02, "methods'_agreement_beyond_0.05_eV": {"on_each_member's_sign": {"agree": 2, "disagree": 0}, "on_each_pair's_order": {"agree": 0, "disagree": 0, "too_close_to_tell": 1}}}}}, "hops": [{"hop": 1, "cell": 1, "between_sites_of": "Ta", "no_barrier": "Beside this guest, a host atom (Si) moved into the vacancy, so the guest doesn't make this hop.", "no_binding": "The vacancy didn't stay open beside this guest.", "substitution_energy_eV": {"r²SCAN": 1.48, "PBEsol": 1.4, "RPBE": 1.36}, "barrier_of_the_host's_own_atom_eV": {"r²SCAN": 1.83, "PBEsol": 1.65, "RPBE": 1.61}, "vacancy's_formation_energy_with_no_guest_eV": {"r²SCAN": 1.97, "PBEsol": 2.22, "RPBE": 1.62}, "in_r²SCAN": {"with_no_vacancy": {"distance_from_the_site_Å": 0.2, "neighbours": {"N": {"count": 2, "shortest_Å": 2.11, "mean_Å": 2.21}, "Si": {"count": 3, "shortest_Å": 2.46, "mean_Å": 2.57}, "Ta": {"count": 7, "shortest_Å": 2.79, "mean_Å": 3.11}}, "charge_e": -0.18, "volume_Å³": 18.5, "moment_μB": 0.0}, "at_the_start": {"neighbours": {"N": {"count": 2, "shortest_Å": 2.09, "mean_Å": 2.21}, "Si": {"count": 4, "shortest_Å": 2.6, "mean_Å": 2.66}, "Ta": {"count": 7, "shortest_Å": 2.85, "mean_Å": 3.22}}, "charge_e": 0.03, "volume_Å³": 18.4, "moment_μB": 0.0, "atoms_near": "N -1.60 1.01 -0.91; N 1.22 1.76 0.91; Si -1.90 -1.64 0.68; Si -0.43 -0.70 2.48; Si -0.24 -0.90 -2.48; Si 2.53 -1.05 0.49; Ta 0.56 -2.79 -0.23; Ta 2.60 1.36 -0.61; Ta -2.23 2.03 0.83; Ta 0.04 1.95 2.65; Ta -0.72 2.56 -1.94; Ta 2.25 -1.09 -2.25; Ta -3.49 0.06 -0.80"}}}, {"hop": 2, "cell": 1, "between_sites_of": "Ta", "barrier_eV": {"r²SCAN": 1.82, "PBEsol": 1.84, "RPBE": 1.65}, "end_over_start_eV": {"r²SCAN": 0.86, "PBEsol": 0.78, "RPBE": 0.7}, "substitution_energy_eV": {"r²SCAN": 1.28, "PBEsol": 1.3, "RPBE": 1.23}, "binding_to_the_vacancy_eV": {"r²SCAN": -0.04, "PBEsol": -0.07, "RPBE": -0.04}, "activation_over_the_host's_own_atom_eV": {"r²SCAN": -0.31, "PBEsol": -0.26, "RPBE": -0.26}, "barrier_of_the_host's_own_atom_eV": {"r²SCAN": 2.17, "PBEsol": 2.18, "RPBE": 1.96}, "vacancy's_formation_energy_with_no_guest_eV": {"r²SCAN": 1.05, "PBEsol": 1.35, "RPBE": 0.87}, "log10_of_the_hop's_rate_per_s": {"100 °C": {"r²SCAN": -11.6, "PBEsol": -12.0, "RPBE": -9.4, "spread": 2.6}, "400 °C": {"r²SCAN": -0.4, "PBEsol": -0.6, "RPBE": 0.8, "spread": 1.4}}, "in_r²SCAN": {"with_no_vacancy": {"distance_from_the_site_Å": 0.2, "neighbours": {"N": {"count": 2, "shortest_Å": 2.13, "mean_Å": 2.2}, "Si": {"count": 3, "shortest_Å": 2.48, "mean_Å": 2.57}, "Ta": {"count": 9, "shortest_Å": 2.88, "mean_Å": 3.25}}, "charge_e": -0.14, "volume_Å³": 18.8, "moment_μB": 0.0}, "at_the_start": {"neighbours": {"N": {"count": 2, "shortest_Å": 2.12, "mean_Å": 2.21}, "Si": {"count": 3, "shortest_Å": 2.45, "mean_Å": 2.61}, "Ta": {"count": 7, "shortest_Å": 2.85, "mean_Å": 3.2}}, "charge_e": -0.05, "volume_Å³": 19.3, "moment_μB": 0.0, "atoms_near": "N 0.84 -1.43 1.33; N -0.67 1.61 -1.49; Si -0.84 1.30 1.91; Si -2.27 -0.77 0.60; Ta 1.35 2.23 -1.16; Si -1.35 -2.38 -0.96; Ta 1.75 0.37 2.28; Si 3.09 0.77 0.04; Ta -0.63 -1.25 2.88; Ta -1.51 2.87 -0.02; Ta 2.78 -1.69 0.45; Ta -0.18 0.65 -3.27; N 1.81 -2.42 -1.42; Ta 2.64 -0.68 -2.35"}, "at_the_top": {"neighbours": {"N": {"count": 1, "shortest_Å": 2.11, "mean_Å": 2.11}, "Si": {"count": 4, "shortest_Å": 2.33, "mean_Å": 2.47}, "Ta": {"count": 4, "shortest_Å": 2.8, "mean_Å": 3.34}}, "charge_e": -0.38, "volume_Å³": 22.2, "moment_μB": 0.0, "atoms_near": "N 0.78 1.45 -1.33; Si -1.42 -1.12 1.47; Si 0.63 0.98 2.07; Si 0.09 -2.48 -0.70; Si -2.21 1.31 -0.37; Ta 0.01 2.80 0.18; Ta 1.31 0.38 -3.07; N 2.46 -1.73 1.74; Ta -2.44 -2.59 -0.35"}, "moving_most_across_the_top": "the guest", "at_the_end": {"neighbours": {"N": {"count": 1, "shortest_Å": 2.14, "mean_Å": 2.14}, "Si": {"count": 4, "shortest_Å": 2.35, "mean_Å": 2.58}, "Ta": {"count": 7, "shortest_Å": 2.89, "mean_Å": 3.2}}, "charge_e": -0.35, "volume_Å³": 19.3, "moment_μB": 0.0}, "jump_Å": 2.93, "neighbours_left_behind": 7, "other_atoms_that_moved_over_1_Å": [], "band": [[0.0, 0.0], [0.3, 0.28], [0.8, 1.51], [1.5, 1.78], [1.86], [1.8, 1.81], [2.4, 1.62], [2.9, 0.88]], "moved_with_spin": false, "rise_in_the_cell's_pressure_from_start_to_top_GPa": 0.67, "estimated_change_at_a_relaxed_volume_eV": {"barrier": 0.01}}}, {"hop": 3, "cell": 2, "between_sites_of": "Ta", "barrier_eV": {"r²SCAN": 0.94, "PBEsol": 1.02, "RPBE": 0.9}, "end_over_start_eV": {"r²SCAN": 0.7, "PBEsol": 0.59, "RPBE": 0.64}, "substitution_energy_eV": {"r²SCAN": 1.55, "PBEsol": 1.5, "RPBE": 1.46}, "binding_to_the_vacancy_eV": {"r²SCAN": -0.19, "PBEsol": -0.31, "RPBE": -0.17}, "activation_over_the_host's_own_atom_eV": {"r²SCAN": -0.27, "PBEsol": -0.13, "RPBE": -0.23}, "barrier_of_the_host's_own_atom_eV": {"r²SCAN": 1.39, "PBEsol": 1.46, "RPBE": 1.3}, "vacancy's_formation_energy_with_no_guest_eV": {"r²SCAN": 1.2, "PBEsol": 1.54, "RPBE": 0.99}, "log10_of_the_hop's_rate_per_s": {"100 °C": {"r²SCAN": 0.2, "PBEsol": -1.0, "RPBE": 0.8, "spread": 1.8}, "400 °C": {"r²SCAN": 6.1, "PBEsol": 5.5, "RPBE": 6.4, "spread": 0.9}}, "in_r²SCAN": {"with_no_vacancy": {"distance_from_the_site_Å": 0.1, "neighbours": {"N": {"count": 3, "shortest_Å": 2.14, "mean_Å": 2.21}, "Si": {"count": 3, "shortest_Å": 2.43, "mean_Å": 2.56}, "Ta": {"count": 7, "shortest_Å": 2.67, "mean_Å": 3.1}}, "charge_e": 0.25, "volume_Å³": 16.3, "moment_μB": 0.0}, "at_the_start": {"neighbours": {"N": {"count": 2, "shortest_Å": 2.01, "mean_Å": 2.07}, "Si": {"count": 3, "shortest_Å": 2.4, "mean_Å": 2.5}, "Ta": {"count": 7, "shortest_Å": 2.8, "mean_Å": 3.34}}, "charge_e": 0.24, "volume_Å³": 18.8, "moment_μB": 0.0, "atoms_near": "N 0.72 -1.85 -0.29; N -0.81 1.59 1.19; Si 0.15 1.05 -2.16; Si -1.82 -0.21 -1.66; Si 0.84 -0.40 2.45; Ta -2.61 0.64 0.78; N 2.78 0.34 -0.52; Ta 2.51 -1.45 -1.43; Ta 2.79 1.12 1.35; Ta -0.49 -2.75 -1.80; N 1.96 2.87 0.50; Ta 2.38 2.15 -1.47; Ta -1.24 3.34 0.01"}, "at_the_top": {"neighbours": {"N": {"count": 2, "shortest_Å": 1.98, "mean_Å": 2.21}, "Si": {"count": 3, "shortest_Å": 2.29, "mean_Å": 2.54}, "Ta": {"count": 4, "shortest_Å": 2.79, "mean_Å": 3.14}}, "charge_e": -0.19, "volume_Å³": 20.7, "moment_μB": 0.0, "atoms_near": "N 1.20 -0.78 -1.36; Si 1.39 0.67 1.69; N -0.47 2.36 0.41; Si 0.37 -1.70 1.73; Ta -2.30 1.59 -0.07; Si -1.29 0.51 -2.51; Ta 1.89 -2.49 -0.34; Ta -0.85 1.69 2.67; N -1.67 -2.47 -1.46; Ta -0.11 -1.89 -2.77; N -3.45 -0.38 -0.04"}, "moving_most_across_the_top": "the guest", "at_the_end": {"neighbours": {"N": {"count": 3, "shortest_Å": 2.07, "mean_Å": 2.22}, "Si": {"count": 3, "shortest_Å": 2.45, "mean_Å": 2.64}, "Ta": {"count": 7, "shortest_Å": 2.9, "mean_Å": 3.23}}, "charge_e": 0.26, "volume_Å³": 18.3, "moment_μB": 0.0}, "jump_Å": 2.06, "neighbours_left_behind": 7, "other_atoms_that_moved_over_1_Å": [], "band": [[0.0, 0.0], [0.1, 0.23], [0.8, 0.71], [1.4, 1.04], [1.8, 0.7], [2.0, 0.68], [2.1, 0.72]], "band's_warnings": ["neb_end_point"], "moved_with_spin": false, "rise_in_the_cell's_pressure_from_start_to_top_GPa": 0.15, "estimated_change_at_a_relaxed_volume_eV": {"barrier": 0.0}}}, {"hop": 4, "cell": 3, "between_sites_of": "Ta", "no_binding": "Beside the vacancy the guest led to an arrangement that is lower for the host's own atom too, and that gain would count as binding.", "doubts": ["Some of these results are doubtful; see the notes after them."], "barrier_eV": {"r²SCAN": 3.05, "PBEsol": 2.97, "RPBE": 2.83}, "end_over_start_eV": {"r²SCAN": 0.67, "PBEsol": 0.97, "RPBE": 0.68}, "substitution_energy_eV": {"r²SCAN": 0.95, "PBEsol": 1.19, "RPBE": 0.88}, "barrier_of_the_host's_own_atom_eV": {"r²SCAN": 1.68, "PBEsol": 1.61, "RPBE": 1.57}, "log10_of_the_hop's_rate_per_s": {"100 °C": {"r²SCAN": -28.3, "PBEsol": -27.2, "RPBE": -25.4, "spread": 2.9}, "400 °C": {"r²SCAN": -9.7, "PBEsol": -9.1, "RPBE": -8.1}}, "in_r²SCAN": {"with_no_vacancy": {"distance_from_the_site_Å": 0.6, "neighbours": {"N": {"count": 1, "shortest_Å": 2.03, "mean_Å": 2.03}, "Si": {"count": 4, "shortest_Å": 2.53, "mean_Å": 2.62}, "Ta": {"count": 7, "shortest_Å": 2.63, "mean_Å": 3.06}}, "charge_e": -0.38, "volume_Å³": 18.7, "moment_μB": 0.0}, "at_the_start": {"neighbours": {"N": {"count": 2, "shortest_Å": 2.15, "mean_Å": 2.16}, "Si": {"count": 3, "shortest_Å": 2.47, "mean_Å": 2.52}, "Ta": {"count": 7, "shortest_Å": 2.79, "mean_Å": 3.17}}, "charge_e": -0.12, "volume_Å³": 18.7, "moment_μB": 0.0, "atoms_near": "N 0.52 0.26 -2.07; N 0.92 1.97 -0.03; Si 1.31 -0.11 2.08; Si -2.43 -0.07 -0.64; Si -1.09 -2.31 0.32; Ta 1.57 -2.27 0.42; Ta -0.75 1.85 -2.06; Ta 2.46 -0.19 -1.86; Ta 0.38 2.29 2.04; Ta -1.94 0.43 2.65; Ta -0.51 -2.10 2.75; N -1.29 3.21 -0.70; Ta 2.86 2.01 0.63"}, "at_the_top": {"neighbours": {"N": {"count": 3, "shortest_Å": 2.06, "mean_Å": 2.16}, "Si": {"count": 3, "shortest_Å": 2.46, "mean_Å": 2.54}, "Ta": {"count": 6, "shortest_Å": 2.82, "mean_Å": 3.13}}, "charge_e": 0.26, "volume_Å³": 17.0, "moment_μB": 0.0, "atoms_near": "N -0.06 0.92 1.84; N 0.32 2.05 -0.74; N 1.40 -0.72 -1.56; Si -1.35 -2.05 0.05; Si -2.38 0.81 0.07; Si -0.49 -1.55 -2.10; Ta -0.51 -0.96 2.60; Ta 0.74 0.91 -2.57; Ta -0.75 2.65 1.06; N 2.89 1.02 0.19; Ta 1.97 1.09 2.19; Ta -2.49 0.20 -2.43; Si 2.37 -1.45 2.12; Ta 2.26 2.65 -0.69"}, "moving_most_across_the_top": "the guest", "at_the_end": {"neighbours": {"N": {"count": 2, "shortest_Å": 2.07, "mean_Å": 2.09}, "Si": {"count": 2, "shortest_Å": 2.37, "mean_Å": 2.38}, "Ta": {"count": 8, "shortest_Å": 2.71, "mean_Å": 3.08}}, "charge_e": -0.52, "volume_Å³": 20.1, "moment_μB": 0.0}, "jump_Å": 2.88, "neighbours_left_behind": 8, "other_atoms_that_moved_over_1_Å": [], "band": [[0.0, 0.0], [0.1, 0.35], [0.7, 2.11], [1.2, 2.76], [1.5, 2.99], [1.8, 3.01], [2.3, 2.49], [2.6, 1.24], [2.7, 0.96], [2.9, 0.66]], "moved_with_spin": false, "rise_in_the_cell's_pressure_from_start_to_top_GPa": 0.84, "estimated_change_at_a_relaxed_volume_eV": {"barrier": 0.04}}, "notes_on_the_results": {"doubts": ["At the start, a host atom lies over 1 Å from its place in the hop of the host's own atom."]}}], "run_times": ["r²SCAN relaxations and elastic bands in our DFT code, for a hop into a vacancy, 4 runs (109 atoms): 32 to 40 s each on one H200.", "searches for lower electronic states, and single points in r²SCAN, PBEsol and RPBE, in our DFT code, 7 runs (109 to 110 atoms): 40 to 133 s each on one H200.", "a search for paths on the learned potential PET-MAD-S 1.6, 4 runs (109 atoms): 346 to 544 s each on 4 vCPUs (Intel Xeon).", "r²SCAN relaxations and elastic bands in our DFT code, for a hop into a vacancy, 4 runs (109 atoms): 39 to 140 s each on one H100.", "searches for lower electronic states, and single points in r²SCAN, PBEsol and RPBE, in our DFT code, 8 runs (109 to 110 atoms): 39 to 137 s each on one H100.", "r²SCAN relaxations in our DFT code, of a guest on the host's site, 4 runs (110 atoms): 232 to 1,809 s each on 8 vCPUs (Intel Xeon).", "r²SCAN relaxation of an element's crystal in our DFT code, 2 runs (1 to 2 atoms): 11 to 13 s each on 8 vCPUs (AMD EPYC).", "PBEsol relaxation of an element's crystal in our DFT code, 2 runs (1 to 2 atoms): 8 to 9 s each on 8 vCPUs (AMD EPYC).", "RPBE relaxation of an element's crystal in our DFT code, 2 runs (1 to 2 atoms): 9 to 10 s each on 8 vCPUs (AMD EPYC)."]}